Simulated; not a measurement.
{"formula": "MoCoB", "space_group": "Pnma", "property": "plasma frequency and Fermi velocity", "method": {"name": "r²SCAN", "program": "The DFT code and BoltzTraP2 26.3.1", "known_error": "In our tests on 28 metals, its plasma frequencies missed the measured ones by 13% in the median and were mostly too high, most of all in the magnets Fe and FeSn, at 1.7 and 2.6 times the measured."}, "notes": ["BoltzTraP2 interpolated the bands from 726 irreducible k-points. The sums over the Fermi surface are at 300 K, without spin–orbit coupling. The plasma frequency is Drude's, unscreened. All electrons are taken to have one mean free path λ, which isn't calculated. Correlations that make electrons heavier are left out.", "The remaining notes are on the crystal's structure and ground state.", "r²SCAN puts the magnetic metals Cr, Fe and Co too low in energy beside many of their compounds, so one that has been made can seem unstable, most of all where that element is among its competing phases."], "structure": {"cell": {"a": 5.708, "b": 3.223, "c": 6.565}, "sites": [["Mo", "4c", 0.027, 0.25, 0.174], ["Co", "4c", 0.143, 0.25, 0.5577], ["B", "4c", 0.2732, 0.25, 0.8755]], "relaxed_in": "r²SCAN", "starting_structure": "a measured one from the Crystallography Open Database"}, "values": {"plasma_frequency_eV": 1.94, "rms_fermi_velocity_1e5_m_per_s": 2.5, "resistivity_times_mean_free_path_1e-16_ohm_m2": 35.6, "lowest_plasma_frequency_eV": 1.69, "highest_plasma_frequency_eV": 2.27, "resistivity_times_mean_free_path_along_best_axis_1e-16_ohm_m2": 26.3, "resistivity_times_mean_free_path_along_worst_axis_1e-16_ohm_m2": 44.2}, "ground_state": {"method": "r²SCAN", "program": "dft", "energy_above_hull_meV_per_atom": 5, "magnetic_order": "none"}, "notes_on_the_results": {"notes": ["The plasma frequency is 2.27 eV along b, 1.82 along c and 1.69 along a, with a root mean square of 1.94.", "The resistivity times λ is 26.3 × 10⁻¹⁶ Ω m² along b, 42.2 along c and 44.2 along a, with a harmonic mean of 35.6."]}, "run_times": {"this_property": ["r²SCAN single point with band energies, 5 runs (12 atoms, 360 k-points): from 5 s (bands at 112 k-points) to 21 s (bands at 726 k-points) on 16 vCPUs, summing to 64 s.", "BoltzTraP2, band interpolation and Boltzmann transport, 3 runs (12 atoms, 7 bands): from 3 s (112 irreducible k-points) to 5 s (726 irreducible k-points) on 4 vCPUs (Intel Xeon), summing to 11 s.", "Together these used 18 vCPU-minutes."]}}